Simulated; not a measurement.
{"formula": "GaO(OH)", "space_group": "Pmn2_1", "property": "piezoelectric response", "method": {"name": "r²SCAN, from the Berry phases and stresses of strained cells, the Born charges and the vibrations at Γ, at 0 K", "program": "dft", "known_error": "In our tests of r²SCAN on three crystals like wurtzite, d₃₃ was 2 to 20% from the measured one, and a soft crystal's coefficients, or those whose electrons' and atoms' parts largely cancel, can be much further off."}, "notes": ["The H nuclei's zero-point motion is left out, and can change the response greatly where a hydrogen bond is short or a group of atoms turns easily.", "The coefficients are the independent ones of one domain, in Voigt's notation, with x along a and y in the plane of a and b. e is for a held strain, and d for a free crystal. Both change sign in the inverted crystal.", "The remaining notes are on the crystal's structure and ground state.", "A real form can lie above another if it is made at high pressure or temperature. DFT can also misrank two forms, as r²SCAN puts rutile above anatase, and hcp Co above bcc.", "The gap in r²SCAN is typically 20 to 30% too narrow, by our tests."], "values": {"largest_longitudinal_e_C_per_m2": 2.01, "largest_longitudinal_d_pC_per_N": 7.9, "largest_shear_d_pC_per_N": 9.8, "size_of_hydrostatic_d_pC_per_N": 8.5, "largest_longitudinal_g_mV_m_per_N": 60.8, "largest_thickness_coupling_k2_percent": 11.4, "largest_shear_thickness_coupling_k2_percent": 7.5, "largest_clamped_film_e31f_C_per_m2": 1.09, "largest_harvesting_figure_GPa": 13.0, "e_C_per_m2": {"e15": -0.42, "e24": 1.11, "e31": -0.05, "e32": 1.28, "e33": 1.94}, "d_pC_per_N": {"d15": -4.8, "d24": 8.5, "d31": -3.6, "d32": 4.4, "d33": 7.8}, "elastic_constants_GPa": {"C11": 362, "C12": 85.3, "C13": 116, "C22": 263, "C23": 56.6, "C33": 272, "C44": 130, "C55": 88.5, "C66": 83.1}}, "structure": {"cell": {"a": 2.958, "b": 4.346, "c": 4.905}, "sites": [["Ga", "2a", 0, 0.2216, 0], ["O", "2a", 0, 0.0068, 0.3473], ["O", "2a", 0, 0.4983, 0.642], ["H", "2a", 0, 0.3117, 0.5184]], "relaxed_in": "r²SCAN", "starting_structure": "a calculated one from the Materials Project"}, "ground_state": {"method": "r²SCAN", "program": "dft", "energy_above_hull_meV_per_atom": 14, "magnetic_order": "none"}, "notes_on_the_results": {"notes": ["The longitudinal e is largest in size along (x, y, z) = (0.00, 0.50, 0.86), at +2.01 C/m². Of that, +0.05 comes from the electrons with the atoms held, and +1.96 from the atoms' shifts, to which the vibration at 300 cm⁻¹ (71% O and 27% Ga, by kinetic energy) gives +1.15.", "A plate's most nearly longitudinal thickness vibration has a coupling k² of up to 11.4%, with the plate's normal along (x, y, z) = (0.00, 0.29, 0.96). Along it, the static permittivity with the cell held is 12.3, and the stiffness against stretching is 279 GPa. A shear thickness vibration's k² is up to 7.5%, with the normal along (x, y, z) = (0.56, 0.00, 0.83). Its motion is along (x, y, z) = (0.80, 0.00, −0.59), with an e of 0.89 C/m² in size and a stiffness at zero field of 97.7 GPa. The static permittivity along that normal is 11.4.", "In a film that its substrate holds in the plane, the transverse coefficient e₃₁,f, which is the charge on its faces for a stretch in the plane, is up to 1.09 C/m² in size, with the film's normal along (x, y, z) = (0.84, 0.00, 0.54). With that normal, e₃₁,f is +1.09 C/m² for a stretch along (x, y, z) = (−0.54, 0.00, 0.84), against +0.72 for one across that. Of the +1.09, −0.08 comes from the electrons with the atoms held, and +1.17 from the atoms' shifts. The harvesting figure e₃₁,f²/ε is up to 13.0 GPa, with the normal along (x, y, z) = (0.85, 0.00, 0.52), where the film's relative permittivity is 10.3.", "In size, the largest longitudinal d is 7.9 pC/N, along (x, y, z) = (0.00, 0.40, 0.92). The largest voltage coefficient g of a plate with electrodes on its faces, which is d over the free crystal's permittivity, both along its normal, is 60.8 mV m/N, along (x, y, z) = (0.00, 0.36, 0.93). The largest shear coefficient of any cut is 9.8 pC/N in size, with the field along (x, y, z) = (0.53, 0.00, 0.85), and the shear in a plane that contains the field. The hydrostatic coefficient, which is the polarisation that an equal pressure on all sides gives, is 8.5 pC/N in size. For a field along the polar axis, in whichever sense gives the larger result, the least of the three principal strain coefficients is −3.6 pC/N.", "The remaining notes are on the crystal's structure and ground state.", "The crystal lies 14 meV per atom above another structure of this formula, a measured one (COD 2106422) in space group Pnma."]}, "run_times": {"this_property": ["r²SCAN DFPT Γ-point phonons, permittivity and Born charges with their ground state (8 atoms, 144 k-points, further k-points of its own for the field's response): 35 s on 4 vCPUs (Intel Xeon Platinum 8488C).", "r²SCAN single point with Berry-phase polarisation, 7 runs (8 atoms, 270 k-points): 7 to 12 s each on 4 vCPUs, summing to 72 s.", "Together these used 7.1 vCPU-minutes."]}}